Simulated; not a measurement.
{"step": "Ti(cyclo[CCHCHCHCH])(Cp)* → Ti(Cp)* + cyclo[CCHCHCHCH]*", "abbreviations": {"Cp": "cyclopentadienyl, C5H5"}, "face": "C54-TiSi₂(131)", "about": "Part of a network of reactions for the thermal atomic layer deposition of TiSi2 on itself. The slab was cut from the crystal at rev-vdW-DF2's lattice (a = 4.805, b = 8.267, c = 8.541 Å), and is 7.5 Å thick, with its lowest 50% of atoms held and Si and Ti outermost. In rev-vdW-DF2 its surface energy is 10% above that of the lowest face that was tried, (111), at chemical potentials midway between those of the film's equilibria with its two neighbouring solids. In rev-vdW-DF2's tests of this slab with Cl, CO and an adatom, a finer k-mesh than the energies' moved an energy of adsorption by up to 0.01 eV (0.8%), a wider cell (where the site was the same) by 0.008 eV (0.5%), and more held layers by 0.01 eV (0.7%), where the percentages are of those energies' mean size. By rev-vdW-DF2's static energies this ending would take up more Si even at the film's Si-poor limit, so a lone fragment here binds to a face that would probably be partly covered. The film is taken to be this form of the crystal, though it may grow in another, or be amorphous.", "method": "Plane-wave PAW DFT in our DFT code. rev-vdW-DF2 made the structures and vibrations, from starts that learned potentials proposed, and r²SCAN+rVV10, optB88-vdW and RPBE are single points on those structures. optB88-vdW is close kin to rev-vdW-DF2, so their agreement shows little, and RPBE has no dispersion, so it binds large fragments too weakly. A star marks what is adsorbed. Each fragment is alone in its cell on a clean face, where a film that grows is crowded and rough. Energies are electronic, with no zero-point energy unless they say so. The slab is Ti40Si80, with its lowest 60 atoms held, in a cell of 1.84 nm² by 25 Å, with a dipole correction. Its k-mesh is 2×2 shifted for structures and 3×3 for energies, which are extrapolated from a Gaussian smearing of 0.2 eV. Each energy had a search for lower electronic states. rev-vdW-DF2's also tested for a magnet, and the other methods have spin only where it found one. Wavenumbers are with the slab held still, so by the reduced mass the stretch of a bond to one of its atoms is too low, by up to about half where that atom is much the lighter. Reactants and products are each at their lowest found, and apart, from runs that aren't among those timed here. Atoms count as bonded within 1.22 times the sum of their covalent radii plus 0.1 Å, and hollows of different stacking aren't told apart.", "search": "The learned potential PET-MAD began 32 scans, and refined the lowest, which it also tried at 24 other places. Another learned potential climbed from 32 copies of the lowest tops. DFT tried 2 of the lowest paths, and a lower one may exist. Moves between sites and conformers are taken to be faster than the step. One calculator jumped between all these structures, which is the likely cause of any warning on its trajectory's energy.", "known_errors": ["Against 15 barriers of small molecules on Ru, Rh, Ir and NiAl, derived from measurements (three are those of functionals that match molecular beams, one of them RPBE), the mean absolute error was 0.41 eV (46% of the mean size) in rev-vdW-DF2, 0.50 (55%) in r²SCAN+rVV10, 0.35 (39%) in optB88-vdW and 0.16 (18%) in RPBE. On average rev-vdW-DF2 put the 7 from the gas 0.56 eV (77%) too low, the 5 splittings on the surface 0.29 eV (31%) too low and the 3 recombinations 0.28 eV (22%) too high. In rev-vdW-DF2, 29 differences between them of over 0.2 eV (0.87 on average) were 58% off, and 86% had the right sign. So rev-vdW-DF2 missed our pass mark (0.2 eV and 25%, with differences under 50% off and 85% right in sign). RPBE met it. Trends between faces are barely tested. No measured case had a halogen, a precursor or a large ligand, or was on Mo or a silicide.", "In all 26 whole reactions that were checked against tabulated enthalpies (of metal halides, carbonyls and RuO₄), all four methods put the way from the gaseous precursor to the film too far uphill, by a mean 1.6 to 1.9 eV a molecule (47% to 57% of the mean size). Their spread doesn't show this error, and how it's shared among the steps is unknown.", "A random 162 steps were searched again on PET-MAD alone, about three times as hard and from another seed. In rev-vdW-DF2 its top was over 0.1 eV lower (about 14% of a typical barrier) in 24, and that much higher in 11. Only 10 of the lower ones were converged saddles that lead to the products, and those were at most 0.5 eV lower.", "As a test of the program alone, VASP made r²SCAN+rVV10 single points on the same structures for 1099 steps of smaller fragments without spin. Its barriers differed from our DFT code's by a mean 0.004 eV (0.6% of their mean size), and by at most 0.03."], "outcome": "The top is a saddle that was converged on DFT's forces, with a negative curvature along its mode. DFT relaxations from its two sides gave the structures before and after it. Those could stop at 0.05 eV/Å, so either may be a shelf and no true minimum.", "top_above_the_reactants_eV": {"rev-vdW-DF2": 0.58, "r²SCAN+rVV10": 0.6, "optB88-vdW": 0.63, "RPBE": 0.48, "range": "0.15 eV, 26% of their mean size (0.05 eV without RPBE)"}, "reaction_energy_eV": {"rev-vdW-DF2": -0.05, "r²SCAN+rVV10": -0.15, "optB88-vdW": -0.04, "RPBE": -0.14, "range": "0.11 eV, of values near zero (0.11 eV without RPBE)", "signs": "agree"}, "rates": {"about": "By transition-state theory, at kT/h over the highest in free energy of the top and the two sides, with no tunnelling, diffusion or count of equivalent paths. Where two fragments meet, a constant is per site, and is to be multiplied by both coverages. The adsorbate's atoms vibrate harmonically on a rigid slab, with imaginary modes and those under 50 cm⁻¹ raised to that, which understates the entropy of what is loosely bound.", "°C": [200, 300, 400], "forward": {"rev-vdW-DF2_zero_point_change_to_the_top_eV": 0.0, "rev-vdW-DF2_prefactor_over_the_top_at_300_°C_per_s": "5.6e+12", "log10_rate_constant_per_s": {"rev-vdW-DF2": [6.6, 7.7, 8.5], "r²SCAN+rVV10": [6.4, 7.5, 8.3], "optB88-vdW": [6.1, 7.3, 8.1], "RPBE": [7.7, 8.6, 9.2], "range": [1.6, 1.3, 1.1], "range_without_RPBE": [0.5, 0.4, 0.4]}}, "backward": {"rev-vdW-DF2_zero_point_change_to_the_top_eV": 0.0, "rev-vdW-DF2_prefactor_over_the_top_at_300_°C_per_s": "8.2e+12", "log10_rate_constant_per_s": {"rev-vdW-DF2": [6.2, 7.4, 8.2], "r²SCAN+rVV10": [4.9, 6.4, 7.3], "optB88-vdW": [5.8, 7.1, 8.0], "RPBE": [6.3, 7.5, 8.3], "range": [1.4, 1.1, 1.0], "range_without_RPBE": [1.3, 1.0, 0.9]}}}, "in_rev-vdW-DF2": {"apart": {"Ti(cyclo[CCHCHCHCH])(Cp)*": "Ti to 3 Si and 2 Ti; C to 1 Ti (×6)", "Ti(Cp)*": "Ti to 3 Si and 2 Ti; C to 1 Ti", "cyclo[CCHCHCHCH]*": "C to 1 Si and 1 Ti; C to 1 Ti (×4)"}, "along_the_path": {"before": {"eV_against_the_top_on_the_structures_mesh": -0.31, "parting_Ti1–C12_Å": 2.35, "bonded": "Ti to 3 Si and 1 Ti; C to 1 Si and 1 Ti; C to 1 Ti (×4)"}, "top": {"eV_against_the_top_on_the_structures_mesh": 0.0, "parting_Ti1–C12_Å": 3.05, "bonded": "Ti to 4 Si and 1 Ti; C to 1 Si and 1 Ti; C to 1 Ti (×4)"}, "after": {"eV_against_the_top_on_the_structures_mesh": -0.28, "parting_Ti1–C12_Å": 3.77, "bonded": "Ti to 4 Si and 1 Ti; C to 1 Si and 1 Ti; C to 1 Ti (×4)"}}, "at_the_top": {"bonds_to_the_slab_Å": {"Ti1–Si(s)": [2.49, 2.62, 2.83, 2.88], "Ti1–Ti(s)": [2.84], "C12–Si(s)": [1.91], "C12–Ti(s)": [2.27], "C13–Ti(s)": [2.34], "C15–Ti(s)": [2.43], "C17–Ti(s)": [2.42], "C19–Ti(s)": [2.35]}, "own_bonds_Å": {"Ti1–C2": 2.36, "Ti1–C4": 2.39, "C2–C4": 1.42, "Ti1–C6": 2.38, "C4–C6": 1.42, "Ti1–C8": 2.37, "C6–C8": 1.43, "Ti1–C10": 2.36, "C2–C10": 1.42, "C8–C10": 1.42, "C12–C13": 1.44, "C13–C15": 1.42, "C15–C17": 1.42, "C12–C19": 1.45, "C17–C19": 1.42}, "bader_charge_e": -0.44, "bader_charges_e": {"Ti1": 1.26, "C2": -0.17, "C4": -0.13, "C6": -0.15, "C8": -0.15, "C10": -0.14, "C12": -0.84, "C13": -0.16, "C15": -0.13, "C17": -0.13, "C19": -0.16}, "work_function_eV": {"clean": 4.37, "with_it": 4.05}, "d_band_centre_of_the_bonded_atoms_when_clean_eV": 1.1, "largest_move_of_a_slab_atom_Å": 0.33, "wavenumbers_cm-1": "12 44 57 79 111 138 148 173 200 262 296 305 326 373 375 580 589 592 638 769 772 774 782 787 818 819 823 827 852 866 867 876 979 997 1003 1024 1042 1047 1052 1094 1115 1150 1246 1268 1324 1347 1355 1383 1391 1418 1422 3086 3111 3127 3127 3132 3140 3145 3152 3159", "structure_Å": "Ti1 0.00 0.00 1.40; C2 0.66 -0.69 3.56; H3 1.66 -1.06 3.74; C4 -0.48 -1.47 3.22; H5 -0.49 -2.55 3.07; C6 -1.59 -0.61 3.08; H7 -2.60 -0.91 2.81; C8 -1.15 0.72 3.35; H9 -1.76 1.62 3.34; C10 0.24 0.67 3.66; H11 0.87 1.51 3.90; C12 2.04 2.27 1.55; C13 3.23 1.50 1.85; H14 3.33 0.43 1.77; C15 4.22 2.37 2.38; H16 5.22 2.07 2.69; C17 3.67 3.68 2.45; H18 4.18 4.56 2.83; C19 2.33 3.62 2.00; H20 1.62 4.44 2.01; Ti(s) -1.66 -1.06 -0.65; Si(s) 1.18 -0.28 -0.77; Si(s) 0.95 2.25 -0.02; Si(s) 0.37 -2.52 0.07; Si(s) -1.75 1.37 0.02; Ti(s) 3.62 3.03 0.11"}}, "notes": ["Whatever has over nine atoms other than H is in a wider cell than the rest. Each energy is taken against its own cell's clean slab."], "doubts": ["Some of these results are doubtful; see the notes after them."], "notes_on_the_results": {"doubts": ["Ti(cyclo[CCHCHCHCH])(Cp)* has a ring that lies on the slab, and holds its Ti by only one carbon, so it's well on the way to splitting.", "On a rigid slab the saddle has no imaginary mode, so its lowest one is left out of the rates."]}, "run_times": ["a search for a fragment's poses with the learned potential PET-MAD (140 atoms): 1,843 s on 16 vCPUs (Intel Xeon).", "a search for a step's saddles with the learned potential PET-MAD (140 atoms): 2,759 s on 16 vCPUs (AMD EPYC).", "rev-vdW-DF2 search for a saddle and its ends in our DFT code, with the learned potential PET-MAD choosing the steps, 2 runs (140 atoms): 1,009 to 4,642 s each on 16 vCPUs (AMD EPYC, Intel Xeon).", "rev-vdW-DF2 relaxation of a slab in our DFT code (120 atoms): 102 s on 16 vCPUs (AMD EPYC).", "rev-vdW-DF2 single point on a slab in our DFT code, with a search for lower electronic states, 3 runs (120 to 140 atoms): 82 to 1,185 s each on 16 vCPUs (AMD EPYC, Intel Xeon).", "r²SCAN+rVV10 single point on a slab in our DFT code, with a search for lower electronic states, 2 runs (120 to 140 atoms): 306 to 370 s each on 16 vCPUs (AMD EPYC).", "optB88-vdW single point on a slab in our DFT code, with a search for lower electronic states, 2 runs (120 to 140 atoms): 171 to 191 s each on 16 vCPUs (Intel Xeon).", "RPBE single point on a slab in our DFT code, with a search for lower electronic states, 2 runs (120 to 140 atoms): 67 to 182 s each on 16 vCPUs (AMD EPYC, Intel Xeon).", "searches for saddles and their ends with a learned potential, and not DFT (140 atoms): 13 s on one shared H100.", "rev-vdW-DF2 force constants of an adsorbate by finite differences in our DFT code, 4 runs (140 atoms): 558 to 2,261 s each on 16 vCPUs (AMD EPYC, Intel Xeon)."]}